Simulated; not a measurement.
{"formula": "NpOs2", "space_group": "Fd-3m", "property": "plasma frequency and Fermi velocity", "method": {"name": "r²SCAN", "program": "The DFT code and BoltzTraP2 26.3.1", "known_error": "In our tests on 28 metals, its plasma frequencies missed the measured ones by 13% in the median and were mostly too high, most of all in the magnets Fe and FeSn, at 1.7 and 2.6 times the measured."}, "notes": ["BoltzTraP2 interpolated the bands from 165 irreducible k-points. The sums over the Fermi surface are at 300 K, without spin–orbit coupling. The plasma frequency is Drude's, unscreened. All electrons are taken to have one mean free path λ, which isn't calculated. Correlations that make electrons heavier are left out.", "In reality an actinide's 5f bands are much changed by spin–orbit coupling and by correlation, which are left out, so these figures are only a rough guide wherever those bands reach the Fermi level.", "These are the figures of the magnetic order that is given, and can change much with that order.", "The remaining notes are on the crystal's structure and ground state.", "A real form can lie above another if it is made at high pressure or temperature. DFT can also misrank two forms, as r²SCAN puts rutile above anatase, and hcp Co above bcc.", "A partly filled 5f shell has several states in r²SCAN, and a calculation can end in one that is up to 0.1 eV per atom above the lowest, with another gap and another ranking of the magnetic orders. In our tests, r²SCAN's volumes for metals with moments on uranium, plutonium or americium ran from 6% too small to 15% too large.", "The ground state's moments on neptunium are the spins alone, without the orbital moments that spin–orbit coupling brings. The real moments on neptunium, and their order, may be quite different, and in many such metals they vanish.", "DFT can miss strong correlation in the 5f bands of neptunium, so the real states at the Fermi level may be quite different.", "r²SCAN can give a metal moments that are too large, or that the real one lacks, and can choose the wrong order."], "caution": "The crystal's structure or ground state is in some doubt; see the notes after the results.", "values": {"plasma_frequency_eV": 3.15, "rms_fermi_velocity_1e5_m_per_s": 2.49, "resistivity_times_mean_free_path_1e-16_ohm_m2": 13.4, "spin_polarisation_of_current_percent": 22}, "structure": {"origin_choice": 2, "cell": {"a": 7.554}, "sites": [["Np", "8a", 0.125, 0.125, 0.125], ["Os", "16d", 0.5, 0.5, 0.5]], "relaxed_in": "r²SCAN", "starting_structure": "a measured one from the Crystallography Open Database"}, "ground_state": {"method": "r²SCAN", "program": "dft", "energy_above_hull_meV_per_atom": 14, "magnetic_order": "ferromagnetic"}, "notes_on_the_results": {"notes": ["The mean plasma frequency is 2.46 eV for the majority spin and 1.96 eV for the minority spin, which add in squares. In these sums the two spins have 0.78 and 0.32 states per eV and atom, with root-mean-square velocities of 2.31 and 2.87 × 10⁵ m/s. With one relaxation time, the current's spin polarisation is 22%, in favour of the majority spin.", "The remaining notes are on the crystal's structure and ground state.", "The crystal lies 14 meV per atom above another structure of this formula, one built by analogy with a form of CeOs₂, in space group P6_3/mmc."]}, "run_times": {"this_property": ["r²SCAN single point with band energies, 2 runs (6 atoms, 9×9×9 k-mesh, spin-polarised): 28 s (bands at 35 k-points) and 31 s (bands at 72 k-points) on 4 vCPUs (AMD EPYC).", "r²SCAN single point with band energies, 3 runs (6 atoms, 9×9×9 k-mesh, spin-polarised): from 16 s (bands at 165 k-points) to 26 s (bands at 320 k-points) on 16 vCPUs (AMD EPYC), summing to 61 s.", "BoltzTraP2, band interpolation and Boltzmann transport, 3 runs (6 atoms): from 8 s (22 bands, 35 irreducible k-points) to 10 s (22 bands, 165 irreducible k-points) on 4 vCPUs (Intel Xeon), summing to 27 s.", "Together these used 22 vCPU-minutes."]}}